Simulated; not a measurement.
{"formula": "Sc3Mg3Pd2Pt", "space_group": "P-62m", "property": "electric field gradients and quadrupole couplings", "method": {"name": "r²SCAN", "program": "our DFT code", "known_error": "These runs use's own PAW data, which differ from the ground state's."}, "notes": ["The gradients are for atoms at rest. Vzz is the tensor's principal value of largest size. A coupling is the size of eQVzz/h, for the isotope's tabulated quadrupole moment Q (Stone, IAEA, INDC(NDS)-0833, 2021).", "Spin–orbit coupling is left out, which can move the gradients at and beside Pt. In our tests it moved some heavy elements' by next to nothing, and Bi's in Bi₂Se₃ by over half.", "We haven't compared a gradient at Pt with measurement, so the known error doesn't cover it."], "caution": "Some of these results are doubtful; see the notes after them.", "structure": {"cell": {"a": 7.065, "c": 3.984}, "sites": [["Sc", "3f", 0.4047, 0, 0], ["Mg", "3g", 0.7485, 0, 0.5], ["Pd", "2d", "1/3", "2/3", 0.5], ["Pt", "1a", 0, 0, 0]], "relaxed_in": "r²SCAN", "starting_structure": "a calculated one from the Open Quantum Materials Database"}, "values": {"sites": {"Sc": {"Vzz_1e21_V_per_m2": 0.58, "asymmetry": 0.93, "isotope": "45Sc", "quadrupole_coupling_size_MHz": 3.1, "highest_NQR_line_MHz": 0.601}, "Mg": {"Vzz_1e21_V_per_m2": 0.74, "asymmetry": 0.22, "isotope": "25Mg", "quadrupole_coupling_size_MHz": 3.58, "highest_NQR_line_MHz": 1.06}, "Pd": {"Vzz_1e21_V_per_m2": 1.45, "asymmetry": 0.0, "isotope": "105Pd", "quadrupole_coupling_size_MHz": 23.1, "highest_NQR_line_MHz": 6.94}, "Pt": {"Vzz_1e21_V_per_m2": 13.5, "asymmetry": 0.0, "Vzz_axis": "along c"}}}, "ground_state": {"method": "r²SCAN", "program": "our DFT code", "energy_above_hull_meV_per_atom": 23, "magnetic_order": "none"}, "notes_on_the_results": {"notes": ["By Löwdin's projections in our DFT code, Pt's d orbitals hold 9.34 electrons, and dxy + dx²−y² − (dxz + dyz)/2 − dz² is −0.09, with z along the axis of Vzz. These counts move charge from anions to cations, so they compare only between sites with like neighbours, and to about 0.03 electron. A positive imbalance makes Vzz more positive, but uneven p orbitals, which aren't counted, often outweigh it.", "The gradient at Pd and Pt is what is left of large parts that cancel. In our repeats of gradients over 0.3 × 10²¹ V/m² that passed our other checks, our DFT code's and VASP's sizes differed by over a quarter at 3 of 36 sites of Pd.", "At Sc, Mg and Pd, a coarser mesh of k-points may change the gradient by up to a quarter, or by 0.04 × 10²¹ V/m² where it is small.", "Where the asymmetry is near 1, Vzz's sign and axis say little."]}, "run_times": {"this_property": ["Our DFT code, r²SCAN single point with electric field gradients (9 atoms, 3,024 k-points): 2.5 min on 4 vCPUs (Intel Xeon).", "Our DFT code, r²SCAN single point with electric field gradients on a coarser k-mesh as a check (9 atoms, 1,296 k-points): 37 s on 4 vCPUs (Intel Xeon).", "Our DFT code, r²SCAN single point (9 atoms, 588 k-points): 27 s on 4 vCPUs (AMD EPYC).", "Together these used 14 vCPU-minutes."]}}